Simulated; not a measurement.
{"material": "amorphous Ba₀.₆Si₀.₄O₁.₂N₀.₁₃ on GaSb", "family": "amorphous insulators on silicon, germanium and other cubic channels", "design": {"channel": "GaSb", "host": "Ba", "guest": "Si", "share": 0.4, "nitrogen": 0.1}, "what": "one periodic stack of amorphous Ba₀.₆Si₀.₄O₁.₂N₀.₁₃ and GaSb(001), with two interfaces", "formula": "Ba39Ga48N10O88Sb40Si26", "method": "A stack is periodic, with two abrupt interfaces on GaSb(001), and has no native oxide, interlayer, hydrogen or fixed charge. Both of the channel's faces end in Ga. The insulator has just enough extra anions to take the electrons of the faces' cut bonds. The insulator was melted and quenched between the faces by the learned potential PET-MAD, with every mass set to 25 u, under restraints that keep the channel whole, its back bonds free of anions, the anions apart and the film unpolarised. Then r²SCAN relaxed it for up to about eight steps at one k-point, with the channel's inner planes held, and lined up the two sides by the potentials at their atoms. The insulator's edges are medians over 6 cells of the glass alone, which PET-MAD quenched and r²SCAN relaxed. They are from PBE0 with 1/ε∞ of exact exchange, in one snapshot of PET-MAD's zero-point and 300 K vibrations. The channel's edges are HSE06's at r²SCAN's lattice, with the valence edge raised as spin–orbit coupling raises r²SCAN's. The code is our DFT code, but for the channel's lattice and spin–orbit shift and the glass's ε∞, which are VASP's.", "check_against_measurements": {"summary": "This method failed its check, against internal photoemission from one group on 12 channels and photoemission from seven groups on silicon. Between channels, a change in the insulator's conduction edge over the channel's valence edge was 0.68 eV off (root mean square), where 0.5 was allowed and predicting no change gives 0.70. A change of insulator was 0.69 eV off for electrons, against 0.64, and 0.87 for holes, against 0.92. Without silica, both were about twice as far off as predicting no change. Against internal photoemission, the conduction edges of insulators other than silica lay 0.5 eV too low on silicon, on average, and 0.5 eV too high on germanium. Barriers for holes were 0.7 eV too high on average, and Al₂O₃'s and HfO₂'s on silicon 0.9 to 2.3 eV too high. Nine of the alloy channels weren't compared, SiGe among them. The channel's gap, which the barrier for electrons subtracts, is unchecked, as are the density, the permittivity and the bonds.", "properties": {}}, "caveats": ["The potential feels no long-range field, and it sets where the ions near the interface end up, and so the interface's dipole. Melting eight pairs again in r²SCAN moved their mean barriers by up to 0.7 eV, and the standard errors leave that out.", "A stack has a gap if r²SCAN gives it over 0.3 eV at its one k-point. The others are averaged in, and the mean is unsound if they are the majority.", "By our own rule, a cell is partly crystallised if its cations' strongest Bragg peak is over half a perfect crystal's. Glassy ones have 0.15 to 0.4 of it, and some lie between.", "The hybrid's gaps of these glasses can miss those of real films by about 2 eV either way. Silica's is 9.9 eV against a measured 8.9 (Afanas'ev and Stesmans, 2000)."], "this_stack": {"electron_barrier_ev": 2.531, "hole_barrier_ev": 2.14, "r2scan_gap_at_one_k_point_ev": 0.21}, "mean_of_all_stacks": {"electron_barrier_ev": 2.259, "hole_barrier_ev": 2.406, "percent_with_a_gap": 60.0}, "partly_crystallised": false, "strongest_bragg_peak_of_the_cations": 0.143, "mean_atom_of_the_channel_faces": {"bonds_to_insulator_anions": 1.812, "bonds_to_insulator_cations": 0.062, "bonds_along_the_face": 0.125, "share_with_under_four_bonds": 0.125}, "largest_force_left_ev_angstrom": 0.273, "quench_ps": 13.8, "structure_from_learned_potential": {"lattice_angstrom": [[12.272, 0.0, 0.0], [0.0, 12.272, 0.0], [0.0, 0.0, 38.005]], "sites_fractional": [["Ga", 0.0063, 0.949, 0.4202], ["Ga", 0.2071, 0.2776, 0.4059], ["Ga", 0.0524, 0.5515, 0.4027], ["Ga", 0.2017, 0.7013, 0.406], ["Ga", 0.472, 0.9954, 0.4055], ["Ga", 0.7988, 0.2749, 0.3876], ["Ga", 0.5146, 0.5407, 0.4064], ["Ga", 0.7122, 0.7362, 0.4016], ["Sb", 0.1187, 0.3946, 0.3572], ["Sb", 0.3556, 0.1356, 0.3667], ["Sb", 0.1233, 0.8685, 0.3663], ["Sb", 0.3704, 0.6313, 0.3638], ["Sb", 0.6218, 0.3778, 0.3651], ["Sb", 0.8993, 0.1062, 0.364], ["Sb", 0.6174, 0.8892, 0.3632], ["Sb", 0.8745, 0.6303, 0.3674], ["Ga", 0.9985, 0.2483, 0.3224], ["Ga", 0.2482, 0.9978, 0.3252], ["Ga", 0.9957, 0.7499, 0.3249], ["Ga", 0.2593, 0.5057, 0.3213], ["Ga", 0.4976, 0.247, 0.3252], ["Ga", 0.754, 0.0055, 0.3237], ["Ga", 0.4993, 0.7547, 0.3239], ["Ga", 0.7543, 0.5026, 0.3253], ["Sb", 0.125, 0.125, 0.2825], ["Sb", 0.375, 0.375, 0.2825], ["Sb", 0.125, 0.625, 0.2825], ["Sb", 0.375, 0.875, 0.2825], ["Sb", 0.625, 0.125, 0.2825], ["Sb", 0.875, 0.375, 0.2825], ["Sb", 0.625, 0.625, 0.2825], ["Sb", 0.875, 0.875, 0.2825], ["Ga", 0.0, 0.0, 0.2422], ["Ga", 0.25, 0.25, 0.2422], ["Ga", 0.0, 0.5, 0.2422], ["Ga", 0.25, 0.75, 0.2422], ["Ga", 0.5, 0.0, 0.2422], ["Ga", 0.75, 0.25, 0.2422], ["Ga", 0.5, 0.5, 0.2422], ["Ga", 0.75, 0.75, 0.2422], ["Sb", 0.125, 0.375, 0.2018], ["Sb", 0.375, 0.125, 0.2018], ["Sb", 0.125, 0.875, 0.2018], ["Sb", 0.375, 0.625, 0.2018], ["Sb", 0.625, 0.375, 0.2018], ["Sb", 0.875, 0.125, 0.2018], ["Sb", 0.625, 0.875, 0.2018], ["Sb", 0.875, 0.625, 0.2018], ["Ga", 0.0, 0.25, 0.1615], ["Ga", 0.25, 0.0, 0.1615], ["Ga", 0.0, 0.75, 0.1615], ["Ga", 0.25, 0.5, 0.1615], ["Ga", 0.5, 0.25, 0.1615], ["Ga", 0.75, 0.0, 0.1615], ["Ga", 0.5, 0.75, 0.1615], ["Ga", 0.75, 0.5, 0.1615], ["Sb", 0.125, 0.125, 0.1211], ["Sb", 0.375, 0.375, 0.1211], ["Sb", 0.125, 0.625, 0.1211], ["Sb", 0.375, 0.875, 0.1211], ["Sb", 0.625, 0.125, 0.1211], ["Sb", 0.875, 0.375, 0.1211], ["Sb", 0.625, 0.625, 0.1211], ["Sb", 0.875, 0.875, 0.1211], ["Ga", 0.9938, 0.0065, 0.0795], ["Ga", 0.2527, 0.2427, 0.0812], ["Ga", 0.0042, 0.4985, 0.0778], ["Ga", 0.2434, 0.7546, 0.0771], ["Ga", 0.4952, 0.0025, 0.0847], ["Ga", 0.7508, 0.2517, 0.0807], ["Ga", 0.5054, 0.4995, 0.08], ["Ga", 0.7603, 0.7422, 0.0797], ["Sb", 0.1392, 0.3661, 0.0389], ["Sb", 0.3721, 0.1102, 0.0415], ["Sb", 0.1037, 0.8815, 0.036], ["Sb", 0.3861, 0.6237, 0.0369], ["Sb", 0.6411, 0.3831, 0.0395], ["Sb", 0.8662, 0.1324, 0.0358], ["Sb", 0.6317, 0.8916, 0.048], ["Sb", 0.8741, 0.6134, 0.0342], ["Ga", 0.9836, 0.2744, 0.9975], ["Ga", 0.2613, 0.9766, 0.9968], ["Ga", 0.9557, 0.7683, 0.992], ["Ga", 0.3048, 0.4478, 0.0003], ["Ga", 0.505, 0.2465, 0.0099], ["Ga", 0.6851, 0.0493, 0.0024], ["Ga", 0.5443, 0.7482, 0.008], ["Ga", 0.7966, 0.4586, 0.9861], ["Ba", 0.312, 0.3183, 0.8078], ["Ba", 0.818, 0.6452, 0.9041], ["Si", 0.3752, 0.2267, 0.7338], ["Si", 0.0838, 0.8335, 0.5749], ["Ba", 0.5757, 0.1029, 0.9144], ["O", 0.4471, 0.5623, 0.7242], ["O", 0.7225, 0.2474, 0.6441], ["O", 0.1501, 0.5099, 0.8013], ["O", 0.6305, 0.3197, 0.901], ["Ba", 0.5218, 0.2284, 0.6334], ["N", 0.2582, 0.7303, 0.4525], ["O", 0.2293, 0.1008, 0.8883], ["O", 0.4719, 0.2948, 0.5226], ["Si", 0.8417, 0.8665, 0.4537], ["Ba", 0.3076, 0.9113, 0.8352], ["O", 0.4124, 0.3424, 0.9856], ["N", 0.4029, 0.8813, 0.4893], ["O", 0.0159, 0.8362, 0.6135], ["Ba", 0.0875, 0.8981, 0.7518], ["Ba", 0.2598, 0.6, 0.8573], ["O", 0.9822, 0.6327, 0.7753], ["O", 0.0418, 0.8889, 0.6793], ["Ba", 0.5819, 0.5651, 0.8349], ["O", 0.912, 0.953, 0.7929], ["O", 0.2584, 0.0696, 0.9566], ["Ba", 0.2282, 0.1202, 0.4761], ["O", 0.8427, 0.9189, 0.6465], ["Ba", 0.5063, 0.2876, 0.4572], ["N", 0.4152, 0.1386, 0.7663], ["Ba", 0.2694, 0.4981, 0.4643], ["N", 0.553, 0.0281, 0.6651], ["Si", 0.6916, 0.5863, 0.761], ["Ba", 0.4585, 0.7786, 0.9117], ["O", 0.3834, 0.1932, 0.5773], ["Si", 0.5151, 0.3464, 0.8785], ["N", 0.797, 0.5767, 0.7319], ["O", 0.0642, 0.323, 0.6734], ["O", 0.9532, 0.3087, 0.4849], ["Si", 0.3498, 0.8292, 0.4532], ["O", 0.0038, 0.2059, 0.9541], ["Ba", 0.239, 0.8103, 0.6516], ["Si", 0.474, 0.4712, 0.7532], ["Si", 0.4518, 0.5916, 0.6317], ["Ba", 0.53, 0.4971, 0.9532], ["O", 0.2437, 0.2562, 0.7349], ["O", 0.4757, 0.471, 0.8883], ["Ba", 0.0689, 0.7896, 0.4894], ["O", 0.5796, 0.1368, 0.5596], ["Ba", 0.9374, 0.0923, 0.4986], ["O", 0.8787, 0.3439, 0.42], ["O", 0.8385, 0.628, 0.6466], ["Si", 0.4617, 0.1831, 0.5438], ["O", 0.7757, 0.1128, 0.774], ["Si", 0.8795, 0.5456, 0.7676], ["Si", 0.43, 0.0318, 0.6831], ["Ba", 0.8643, 0.1046, 0.8424], ["O", 0.0775, 0.2467, 0.4317], ["Si", 0.7141, 0.8358, 0.9548], ["O", 0.7618, 0.468, 0.8717], ["Ba", 0.8628, 0.1937, 0.6038], ["O", 0.1753, 0.6367, 0.7406], ["Si", 0.9868, 0.3388, 0.4453], ["Ba", 0.7432, 0.0824, 0.6865], ["O", 0.0129, 0.0505, 0.6315], ["O", 0.6033, 0.9925, 0.5086], ["O", 0.0893, 0.9811, 0.4587], ["O", 0.2506, 0.7086, 0.9181], ["Ba", 0.3268, 0.7021, 0.5426], ["O", 0.1755, 0.9124, 0.9176], ["O", 0.6118, 0.4757, 0.7613], ["O", 0.3526, 0.6474, 0.6547], ["O", 0.7546, 0.7875, 0.8483], ["O", 0.5906, 0.1515, 0.9832], ["O", 0.5685, 0.646, 0.642], ["O", 0.4103, 0.7284, 0.8483], ["Si", 0.1225, 0.1208, 0.8616], ["Ba", 0.6084, 0.2495, 0.7813], ["O", 0.3006, 0.2918, 0.4423], ["Si", 0.7543, 0.3828, 0.9049], ["Si", 0.866, 0.0245, 0.7593], ["O", 0.379, 0.881, 0.4156], ["N", 0.8519, 0.2839, 0.9013], ["Ba", 0.2654, 0.2842, 0.9313], ["O", 0.9938, 0.3618, 0.6047], ["Ba", 0.9927, 0.5836, 0.6102], ["O", 0.864, 0.9915, 0.4385], ["O", 0.0678, 0.3581, 0.9078], ["O", 0.6817, 0.9945, 0.8602], ["O", 0.3874, 0.9722, 0.9061], ["O", 0.9374, 0.4095, 0.9839], ["Si", 0.3922, 0.0032, 0.7612], ["O", 0.6397, 0.9253, 0.5736], ["Ba", 0.0726, 0.3737, 0.5349], ["O", 0.0212, 0.151, 0.8901], ["O", 0.4166, 0.0865, 0.5157], ["Si", 0.6516, 0.029, 0.5478], ["O", 0.4547, 0.4574, 0.6388], ["O", 0.7766, 0.5707, 0.7966], ["O", 0.0936, 0.0056, 0.844], ["O", 0.4322, 0.2544, 0.8928], ["O", 0.1582, 0.7283, 0.8036], ["Ba", 0.6958, 0.4989, 0.6669], ["O", 0.6867, 0.8376, 0.9106], ["N", 0.4475, 0.3424, 0.7407], ["O", 0.8709, 0.9299, 0.8847], ["O", 0.2396, 0.5115, 0.5289], ["Ba", 0.6162, 0.8474, 0.6335], ["N", 0.7405, 0.4674, 0.9415], ["O", 0.9474, 0.8059, 0.4342], ["O", 0.8643, 0.864, 0.4957], ["O", 0.419, 0.5093, 0.7909], ["O", 0.4654, 0.9278, 0.7877], ["Si", 0.4823, 0.9944, 0.4905], ["O", 0.3247, 0.996, 0.6588], ["Si", 0.1984, 0.8001, 0.9428], ["O", 0.1627, 0.4676, 0.6299], ["O", 0.5343, 0.3373, 0.8365], ["O", 0.9674, 0.0851, 0.739], ["Ba", 0.0762, 0.544, 0.9427], ["O", 0.0447, 0.7193, 0.5573], ["O", 0.9227, 0.4243, 0.7738], ["Ba", 0.669, 0.8829, 0.7908], ["Ba", 0.8345, 0.8527, 0.5595], ["Ba", 0.0354, 0.29, 0.7417], ["Ba", 0.8708, 0.7491, 0.697], ["Si", 0.0984, 0.3506, 0.6325], ["Ba", 0.3881, 0.7171, 0.763], ["Ba", 0.2831, 0.4811, 0.6905], ["Si", 0.1224, 0.6203, 0.7793], ["Si", 0.98, 0.2612, 0.9146], ["O", 0.0447, 0.4618, 0.4435], ["O", 0.4218, 0.6096, 0.5898], ["Ba", 0.1986, 0.0824, 0.5795], ["O", 0.2643, 0.4808, 0.956], ["O", 0.4941, 0.0527, 0.4512], ["O", 0.6989, 0.9693, 0.9612], ["O", 0.616, 0.6906, 0.7679], ["O", 0.0426, 0.9333, 0.5504], ["O", 0.3939, 0.1651, 0.6942], ["Ba", 0.9854, 0.7999, 0.8405], ["O", 0.2668, 0.9611, 0.7688], ["O", 0.8045, 0.9353, 0.7339], ["Si", 0.2683, 0.0115, 0.918], ["O", 0.1245, 0.1834, 0.5283], ["O", 0.1415, 0.2237, 0.8365], ["Si", 0.9754, 0.9301, 0.6439], ["O", 0.0075, 0.6138, 0.8787], ["O", 0.7293, 0.8105, 0.4428], ["O", 0.4634, 0.4792, 0.4453], ["O", 0.7795, 0.0629, 0.5469], ["Si", 0.7475, 0.8898, 0.8753], ["Ba", 0.1652, 0.1301, 0.6769], ["Ba", 0.9737, 0.4392, 0.8458], ["N", 0.6112, 0.7442, 0.9657], ["N", 0.8469, 0.8047, 0.961], ["Ba", 0.3341, 0.4107, 0.58], ["O", 0.2892, 0.8465, 0.9712], ["O", 0.0793, 0.7655, 0.9585], ["O", 0.1798, 0.2529, 0.6194], ["Ba", 0.9663, 0.9875, 0.9406], ["O", 0.2126, 0.8387, 0.5837], ["O", 0.4179, 0.9608, 0.7203], ["O", 0.6336, 0.6195, 0.4124]]}, "structure_after_r2scan": {"lattice_angstrom": [[12.272, 0.0, 0.0], [0.0, 12.272, 0.0], [0.0, 0.0, 38.005]], "sites_fractional": [["Ga", 0.0312, 0.9325, 0.4232], ["Ga", 0.2114, 0.273, 0.4061], ["Ga", 0.0596, 0.5454, 0.4047], ["Ga", 0.2084, 0.6918, 0.4074], ["Ga", 0.4735, 0.9898, 0.407], ["Ga", 0.8058, 0.2742, 0.3887], ["Ga", 0.522, 0.5319, 0.4061], ["Ga", 0.7176, 0.734, 0.4017], ["Sb", 0.1209, 0.3905, 0.3572], ["Sb", 0.3591, 0.1326, 0.3671], ["Sb", 0.1314, 0.8627, 0.366], ["Sb", 0.3746, 0.6265, 0.3636], ["Sb", 0.629, 0.3757, 0.3644], ["Sb", 0.8998, 0.1037, 0.3642], ["Sb", 0.6198, 0.8885, 0.3637], ["Sb", 0.88, 0.6256, 0.3684], ["Ga", 0.9969, 0.2471, 0.3231], ["Ga", 0.2499, 0.998, 0.3256], ["Ga", 0.9966, 0.7489, 0.3251], ["Ga", 0.2587, 0.5055, 0.3212], ["Ga", 0.4977, 0.2473, 0.3254], ["Ga", 0.7543, 0.0058, 0.3237], ["Ga", 0.5003, 0.755, 0.3247], ["Ga", 0.7574, 0.5051, 0.3252], ["Sb", 0.125, 0.125, 0.2825], ["Sb", 0.375, 0.375, 0.2825], ["Sb", 0.125, 0.625, 0.2825], ["Sb", 0.375, 0.875, 0.2825], ["Sb", 0.625, 0.125, 0.2825], ["Sb", 0.875, 0.375, 0.2825], ["Sb", 0.625, 0.625, 0.2825], ["Sb", 0.875, 0.875, 0.2825], ["Ga", 0.0, 0.0, 0.2422], ["Ga", 0.25, 0.25, 0.2422], ["Ga", 0.0, 0.5, 0.2422], ["Ga", 0.25, 0.75, 0.2422], ["Ga", 0.5, 0.0, 0.2422], ["Ga", 0.75, 0.25, 0.2422], ["Ga", 0.5, 0.5, 0.2422], ["Ga", 0.75, 0.75, 0.2422], ["Sb", 0.125, 0.375, 0.2018], ["Sb", 0.375, 0.125, 0.2018], ["Sb", 0.125, 0.875, 0.2018], ["Sb", 0.375, 0.625, 0.2018], ["Sb", 0.625, 0.375, 0.2018], ["Sb", 0.875, 0.125, 0.2018], ["Sb", 0.625, 0.875, 0.2018], ["Sb", 0.875, 0.625, 0.2018], ["Ga", 0.0, 0.25, 0.1615], ["Ga", 0.25, 0.0, 0.1615], ["Ga", 0.0, 0.75, 0.1615], ["Ga", 0.25, 0.5, 0.1615], ["Ga", 0.5, 0.25, 0.1615], ["Ga", 0.75, 0.0, 0.1615], ["Ga", 0.5, 0.75, 0.1615], ["Ga", 0.75, 0.5, 0.1615], ["Sb", 0.125, 0.125, 0.1211], ["Sb", 0.375, 0.375, 0.1211], ["Sb", 0.125, 0.625, 0.1211], ["Sb", 0.375, 0.875, 0.1211], ["Sb", 0.625, 0.125, 0.1211], ["Sb", 0.875, 0.375, 0.1211], ["Sb", 0.625, 0.625, 0.1211], ["Sb", 0.875, 0.875, 0.1211], ["Ga", 0.9935, 0.006, 0.0798], ["Ga", 0.251, 0.2434, 0.0811], ["Ga", 0.0021, 0.499, 0.0775], ["Ga", 0.2445, 0.7527, 0.0774], ["Ga", 0.4946, 0.0025, 0.0848], ["Ga", 0.7514, 0.251, 0.0808], ["Ga", 0.5033, 0.5013, 0.0799], ["Ga", 0.7611, 0.7415, 0.0799], ["Sb", 0.1328, 0.3624, 0.0386], ["Sb", 0.3673, 0.1066, 0.0418], ["Sb", 0.1024, 0.8774, 0.0372], ["Sb", 0.3808, 0.621, 0.0363], ["Sb", 0.6367, 0.38, 0.04], ["Sb", 0.8626, 0.1269, 0.0362], ["Sb", 0.6302, 0.8887, 0.0487], ["Sb", 0.868, 0.6099, 0.0339], ["Ga", 0.9779, 0.2668, 0.9971], ["Ga", 0.2563, 0.9727, 0.9971], ["Ga", 0.9536, 0.7674, 0.994], ["Ga", 0.2968, 0.4442, 0.0], ["Ga", 0.4993, 0.243, 0.0107], ["Ga", 0.6807, 0.0454, 0.0028], ["Ga", 0.5417, 0.7438, 0.0092], ["Ga", 0.7851, 0.4455, 0.9865], ["Ba", 0.3064, 0.3279, 0.803], ["Ba", 0.8061, 0.6355, 0.9059], ["Si", 0.3961, 0.2113, 0.7329], ["Si", 0.0786, 0.8282, 0.5768], ["Ba", 0.5702, 0.097, 0.915], ["O", 0.5173, 0.5287, 0.7166], ["O", 0.7314, 0.2197, 0.6425], ["O", 0.1662, 0.5075, 0.8074], ["O", 0.6211, 0.3122, 0.8987], ["Ba", 0.537, 0.1968, 0.6299], ["N", 0.2656, 0.7196, 0.4537], ["O", 0.2237, 0.0928, 0.8882], ["O", 0.4835, 0.2854, 0.5172], ["Si", 0.8614, 0.8551, 0.4536], ["Ba", 0.3066, 0.881, 0.8316], ["O", 0.4052, 0.3392, 0.987], ["N", 0.4083, 0.8725, 0.4903], ["O", 0.0331, 0.8247, 0.6185], ["Ba", 0.0917, 0.886, 0.7535], ["Ba", 0.2654, 0.582, 0.8655], ["O", 0.0085, 0.6249, 0.772], ["O", 0.0609, 0.8852, 0.6827], ["Ba", 0.5702, 0.5597, 0.8337], ["O", 0.9043, 0.9265, 0.794], ["O", 0.2526, 0.0613, 0.9561], ["Ba", 0.2361, 0.1194, 0.4776], ["O", 0.8663, 0.9335, 0.6494], ["Ba", 0.5171, 0.2793, 0.4536], ["N", 0.4318, 0.1153, 0.763], ["Ba", 0.2815, 0.4883, 0.4681], ["N", 0.5647, 0.0111, 0.6677], ["Si", 0.7187, 0.5642, 0.7647], ["Ba", 0.4567, 0.7754, 0.9153], ["O", 0.3884, 0.2024, 0.5749], ["Si", 0.4995, 0.3373, 0.8795], ["N", 0.8164, 0.5617, 0.7325], ["O", 0.0569, 0.2958, 0.6743], ["O", 0.9586, 0.3003, 0.4849], ["Si", 0.3534, 0.8219, 0.4542], ["O", 0.9963, 0.1998, 0.9533], ["Ba", 0.2552, 0.8062, 0.6461], ["Si", 0.5125, 0.4486, 0.7502], ["Si", 0.4377, 0.6054, 0.6417], ["Ba", 0.5219, 0.4867, 0.9526], ["O", 0.2658, 0.2527, 0.7346], ["O", 0.4613, 0.4627, 0.8886], ["Ba", 0.0816, 0.7767, 0.4935], ["O", 0.5826, 0.1334, 0.5589], ["Ba", 0.9471, 0.0809, 0.5007], ["O", 0.8874, 0.3461, 0.4197], ["O", 0.8213, 0.6501, 0.6468], ["Si", 0.4669, 0.1819, 0.5418], ["O", 0.7726, 0.0906, 0.7763], ["Si", 0.9083, 0.5342, 0.7657], ["Si", 0.4361, 0.0192, 0.6806], ["Ba", 0.8654, 0.088, 0.8423], ["O", 0.0819, 0.2396, 0.4313], ["Si", 0.7121, 0.831, 0.9565], ["O", 0.7544, 0.4613, 0.8719], ["Ba", 0.8834, 0.1682, 0.607], ["O", 0.2124, 0.617, 0.7456], ["Si", 0.9938, 0.3324, 0.4457], ["Ba", 0.7448, 0.0847, 0.6927], ["O", 0.0506, 0.0383, 0.6317], ["O", 0.6061, 0.9836, 0.5098], ["O", 0.1121, 0.9653, 0.4619], ["O", 0.2486, 0.6993, 0.9215], ["Ba", 0.337, 0.6987, 0.5446], ["O", 0.1742, 0.9022, 0.9178], ["O", 0.6417, 0.4502, 0.7677], ["O", 0.3581, 0.6512, 0.6738], ["O", 0.7459, 0.7723, 0.8502], ["O", 0.5873, 0.1489, 0.9844], ["O", 0.5579, 0.659, 0.6457], ["O", 0.4167, 0.7087, 0.8546], ["Si", 0.1205, 0.1159, 0.8604], ["Ba", 0.6062, 0.2215, 0.7882], ["O", 0.305, 0.2888, 0.4422], ["Si", 0.7455, 0.3728, 0.9041], ["Si", 0.8611, 0.0009, 0.7611], ["O", 0.3799, 0.8759, 0.4167], ["N", 0.8428, 0.2735, 0.9005], ["Ba", 0.2506, 0.2733, 0.933], ["O", 0.9995, 0.3563, 0.606], ["Ba", 0.9839, 0.5824, 0.6158], ["O", 0.8887, 0.9786, 0.438], ["O", 0.0572, 0.3552, 0.9082], ["O", 0.6738, 0.9812, 0.8603], ["O", 0.3848, 0.966, 0.9061], ["O", 0.9273, 0.402, 0.9861], ["Si", 0.3894, 0.9852, 0.758], ["O", 0.6434, 0.9252, 0.5757], ["Ba", 0.0733, 0.3664, 0.5368], ["O", 0.0187, 0.1488, 0.8889], ["O", 0.4193, 0.0783, 0.5168], ["Si", 0.6559, 0.0249, 0.5484], ["O", 0.4429, 0.471, 0.6425], ["O", 0.8124, 0.5546, 0.7978], ["O", 0.0844, 0.0019, 0.8434], ["O", 0.4237, 0.2469, 0.8981], ["O", 0.1661, 0.7261, 0.8059], ["Ba", 0.6785, 0.5074, 0.6703], ["O", 0.6841, 0.8297, 0.9125], ["N", 0.4777, 0.3199, 0.7402], ["O", 0.8652, 0.9177, 0.8843], ["O", 0.2445, 0.5082, 0.5332], ["Ba", 0.6501, 0.84, 0.6368], ["N", 0.73, 0.4529, 0.9418], ["O", 0.9685, 0.7905, 0.4363], ["O", 0.8797, 0.8554, 0.4957], ["O", 0.4349, 0.5024, 0.7806], ["O", 0.4581, 0.8945, 0.7807], ["Si", 0.4856, 0.987, 0.4916], ["O", 0.3401, 0.9975, 0.6509], ["Si", 0.196, 0.7938, 0.9446], ["O", 0.1526, 0.4652, 0.6401], ["O", 0.5067, 0.3256, 0.8372], ["O", 0.9623, 0.0638, 0.7417], ["Ba", 0.0651, 0.5394, 0.9439], ["O", 0.0298, 0.7149, 0.5607], ["O", 0.957, 0.4146, 0.7717], ["Ba", 0.6643, 0.8649, 0.792], ["Ba", 0.8314, 0.8391, 0.5577], ["Ba", 0.0412, 0.2613, 0.7421], ["Ba", 0.8784, 0.7483, 0.7], ["Si", 0.0975, 0.3437, 0.6361], ["Ba", 0.4187, 0.6967, 0.7426], ["Ba", 0.291, 0.4615, 0.6967], ["Si", 0.146, 0.6137, 0.7824], ["Si", 0.972, 0.2553, 0.9136], ["O", 0.0556, 0.4541, 0.4449], ["O", 0.379, 0.6416, 0.6044], ["Ba", 0.2097, 0.0777, 0.581], ["O", 0.2553, 0.4724, 0.9554], ["O", 0.4963, 0.0466, 0.4525], ["O", 0.6883, 0.9634, 0.9622], ["O", 0.6385, 0.666, 0.771], ["O", 0.0282, 0.9301, 0.5553], ["O", 0.4048, 0.153, 0.6924], ["Ba", 0.9798, 0.7821, 0.8408], ["O", 0.2625, 0.9652, 0.7694], ["O", 0.797, 0.9169, 0.7347], ["Si", 0.2648, 0.0036, 0.9172], ["O", 0.1264, 0.1755, 0.53], ["O", 0.1439, 0.2185, 0.8355], ["Si", 0.9983, 0.9267, 0.6469], ["O", 0.9964, 0.6056, 0.8817], ["O", 0.7471, 0.8037, 0.4426], ["O", 0.4715, 0.4722, 0.4453], ["O", 0.7837, 0.0568, 0.5463], ["Si", 0.7408, 0.8779, 0.8759], ["Ba", 0.1853, 0.12, 0.6781], ["Ba", 0.9651, 0.4345, 0.8455], ["N", 0.6131, 0.7351, 0.9679], ["N", 0.8461, 0.8064, 0.9629], ["Ba", 0.3243, 0.4118, 0.5893], ["O", 0.2866, 0.8414, 0.9728], ["O", 0.0769, 0.7623, 0.9605], ["O", 0.1909, 0.2588, 0.6213], ["Ba", 0.9677, 0.9791, 0.9383], ["O", 0.2105, 0.8343, 0.5777], ["O", 0.3961, 0.9452, 0.7154], ["O", 0.6256, 0.6291, 0.4132]]}, "definitions": "The barrier for holes is the channel's valence edge less the insulator's, and that for electrons is the insulator's conduction edge less the channel's. By our own rule, the glass's valence edge passes over one filled level for every 20 anions, which in oxides usually puts it 0.2 to 0.7 eV under the highest, and with nitrogen can put it further. Its conduction edge passes over up to as many empty levels that are spread over fewer than ten atoms.", "run_times": ["r²SCAN and HSE06 on the channel's crystal in our DFT code (8 atoms): 64 s on 16 vCPUs (AMD EPYC).", "melt, quench and vibrations of the glass with PET-MAD, 6 runs (105 atoms): 956 to 3,351 s each on 4 vCPUs (AMD EPYC, Intel Xeon).", "r²SCAN relaxation of the glass in our DFT code, 6 runs (105 atoms): 312 to 780 s each on 16 vCPUs (Intel Xeon).", "levels of the glass in our DFT code, once with HSE06 and twice with dielectric-dependent PBE0, 6 runs (105 atoms): 253 to 724 s each on 16 vCPUs (AMD EPYC, Intel Xeon).", "melt and quench of the insulator on the channel with PET-MAD, 10 runs (251 atoms): 572 to 1,779 s each on 16 vCPUs (AMD EPYC, Intel Xeon).", "r²SCAN relaxation of the stack in our DFT code, 10 runs (251 atoms): 363 to 861 s each on 16 vCPUs (AMD EPYC, Intel Xeon)."]}